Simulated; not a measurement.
{"formula": "Ca3ScAl8", "space_group": "R3m", "property": "surface energy and work function", "of": {"face": "(0 1 -1 2)", "terminations": ["2 Ca, with 2 Al at 0.57 Å beneath it as cut", "6 Al, with CaSc at 1.70 Å beneath it as cut"]}, "method": {"name": "r²SCAN on a slab", "program": "dft", "known_error": "In our r²SCAN tests, work functions were 0.2 eV too low on average and up to 0.7 (37 faces of 16 crystals), and five elements' mean surface energies within 21% of measurement; compounds' are untested."}, "notes": ["The surface stress is rough: in our test on one face of a metal, it went from 0.8 to 1.9 N/m with the mesh and the thickness.", "The cut breaks 28.0 Ca–Al (3.20 to 3.33 Å), 11.2 Al–Al (2.75 to 2.82 Å), 5.6 Sc–Al (3.24 to 3.26 Å), 1.9 Ca–Ca (3.41 Å) and 1.9 Ca–Sc (3.40 Å) bonds per nm², for the two new faces together.", "The slab's two sides differ, so its energy and stress are their means, and any pair of numbers is in the order of the terminations.", "The slab is bare and stoichiometric. A learned potential (PET-OMat) chose its cut and starting positions, from which r²SCAN relaxed it, with its middle held. A reconstruction may have been missed, and no other thickness was tried."], "structure": {"cell": {"a": 5.566, "c": 27.252}, "sites": [["Ca", "3a", 0, 0, 0], ["Ca", "3a", 0, 0, 0.1253], ["Ca", "3a", 0, 0, 0.5008], ["Sc", "3a", 0, 0, 0.6256], ["Al", "3a", 0, 0, 0.3127], ["Al", "3a", 0, 0, 0.8128], ["Al", "9b", 0.1661, 0.8339, 0.8982], ["Al", "9b", 0.168, 0.832, 0.3941]], "relaxed_in": "r²SCAN", "starting_structure": "a calculated one from the Alexandria database", "slab": {"atoms": 36, "thickness_A": 13.6, "surface_cell": {"a": 5.57, "b": 9.64, "gamma": 90.0}}}, "values": {"mean_surface_energy_J_per_m2": 1.05, "work_function_eV": [2.81, 4.35], "mean_tensile_surface_stress_averaged_over_directions_N_per_m": 1.5, "outer_atoms_move_out_from_slab_middle_A": [{"Ca": 0.11}, {"Al": -0.03}]}, "ground_state": {"method": "r²SCAN", "program": "dft", "energy_above_hull_meV_per_atom": 27, "magnetic_order": "none"}, "notes_on_the_results": {"notes": ["Another cut of this face gives 1.07 J/m², as the mean of its two sides."]}, "run_times": {"this_property": ["The learned potential PET-OMat, first guess at the structure, which DFT may not use (12 atoms): 9 s on 4 vCPUs (Intel Xeon).", "The learned potential PET-OMat, screening and relaxations of candidate slabs, 3 runs (at most 112 atoms): from 49 s (1 face) to 6.1 min (12 faces) on 16 vCPUs, summing to 8.5 min.", "r²SCAN relaxation in a fixed cell, 6 runs (cell with vacuum): from 10 s (24 atoms, 49 k-points, 5 steps) to 2.3 min (48 atoms, 28 k-points, 5 steps) on 16 vCPUs, summing to 6.6 min.", "r²SCAN single point, 11 runs: from 21 s (24 atoms, 100 k-points, cell with vacuum) to 82 s (36 atoms, 60 k-points, cell with vacuum) on 16 vCPUs, summing to 9.3 min.", "Together these used 6.5 vCPU-hours.", "These runs were for 6 cuts of its faces together."]}}